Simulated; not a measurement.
{"formula": "Hf3N4", "space_group": "C2/m", "property": "point defect", "of": {"defect": "interstitial H"}, "method": {"name": "r²SCAN supercell at one k-point, searched from several starting structures in PBEsol, corrected for its size, and set against HSE06's band edges", "program": "VASP 6.6.1, with our DFT code for the band edges and the permittivity, and pydefect 0.10.1 for the correction", "known_error": "Hydrogen's levels were 0.07 eV from measured ones on average in eight semiconductors; formation energies were 0.5 eV off for Schottky and Frenkel pairs, nearly all in halides, and a like calculation of neutral oxygen vacancies was 0.8 eV off."}, "notes": ["Charges from +1 to −1 were calculated, in a supercell of 63 atoms whose images lie 9.6 Å apart. There, at one mean-value k-point, away from Γ, VASP relaxed twelve defect structures with PBEsol, and then, with r²SCAN, the best at each charge that the defect held. A relaxation stops, often at its first step in the second functional, once it is predicted to gain under 4 meV more in the first or 8 meV in the second, and that gain is counted. One that runs out of steps may have up to 50 meV left. The size correction (after Kumagai and Oba) uses a static permittivity of 31 to 64 by axis.", "Only its likeliest places were calculated, so a lower one may have been missed. Only the nearest neighbours are listed, so longer bonds may be left out.", "The remaining notes are on the crystal's structure and ground state.", "The gap in r²SCAN is typically 20 to 30% too narrow, by our tests."], "structure": {"cell": {"a": 10.579, "b": 3.201, "c": 5.631, "beta": 105.48}, "sites": [["Hf", "2a", 0, 0, 0], ["Hf", "4i", 0.2272, 0, 0.7262], ["N", "4i", 0.1547, 0, 0.3401], ["N", "4i", 0.3799, 0, 0.1098]], "relaxed_in": "r²SCAN", "starting_structure": "a calculated one from the Open Quantum Materials Database"}, "values": {"host_band_gap_eV": 1.89, "stable_charges": [1, 0], "transition_levels": [{"charges": "+1/0", "above_valence_band_eV": 1.88, "below_conduction_band_eV": 0.0, "kind": "shallow donor"}], "formation_energy_with_fermi_level_at_valence_band_top_eV": {"+1": -0.79, "0": 1.09, "-1": 3.62}, "formation_energy_with_fermi_level_in_mid_gap_eV": 0.16, "growth_for_these_energies": {"favours_the_defect": "most", "chemical_potentials_from_elements_at_0_K_eV": {"H": -0.71}, "in_equilibrium_with": ["H₂ gas at 1000 K and 1 bar"]}}, "ground_state": {"method": "r²SCAN", "program": "our DFT code", "energy_above_hull_meV_per_atom": 0, "magnetic_order": "none"}, "notes_on_the_results": {"notes": ["Aligned by the mean electrostatic potential, HSE06's valence-band top lies 0.43 eV below r²SCAN's, and its conduction-band bottom 0.12 eV above r²SCAN's, whose gap is 1.33 eV with the supercell's settings. These values leave out spin–orbit coupling, which hardly changes the ground state's gap. Unless it is said below, a deep level stays put while those edges move, so its depth changes by that edge's shift.", "The level (+1/0) is shallow: no deeper state of its electron was found by a search that began in PBEsol, and a hydrogen-like model with a calculated band mass of 0.55 free-electron masses binds it by under 0.01 eV. No negative state was found to be stable in the gap (though the crossing (+1/−1) lies only 0.32 eV inside the conduction band).", "At a charge of +1, it has 1 N at 1.04 Å.", "At a charge of −1 it or the atoms near it can rearrange, but the best such structure that was found misses being stable by 0.64 eV where it comes nearest: it has 2 Hf at 1.84 to 1.90 Å and 1 N at 2.20 Å.", "H₂ is taken as no richer than at 1000 K and 1 bar, and all else is at 0 K. With the Fermi level less than 0.79 eV above the valence-band top its energy is below zero, so it would form until it had pushed the Fermi level back."]}, "run_times": {"this_property": ["Our DFT code, r²SCAN single point (7 atoms, 108 k-points): 7 s on 4 vCPUs (Intel Xeon).", "Our DFT code, HSE06 single point with band energies (7 atoms, 196 k-points, bands at 4 k-points): 2.3 min on 16 vCPUs (Intel Xeon).", "Our DFT code, r²SCAN single point with band energies (7 atoms, 225 k-points, bands at 4 k-points): 10 s on 4 vCPUs (Intel Xeon).", "Our DFT code, r²SCAN DFPT Γ-point phonons, permittivity and Born charges with their ground state (7 atoms, 240 k-points, further k-points of its own for the field's response): 59 s on 16 vCPUs (AMD EPYC).", "pydefect, finite-size charge corrections, 12 runs: 2 to 4 s each on 4 vCPUs (Intel Xeon), summing to 36 s.", "Its runs, timed or not, include those on the perfect crystal, and any on an element, but not those behind its hull of competing phases."]}}